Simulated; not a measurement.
{"formula": "NiRu2Ga3", "space_group": "P4/mmm", "property": "Mössbauer parameters", "of": {"nucleus": "99Ru"}, "method": {"name": "r²SCAN", "program": "dft", "known_error": "In our tests its isomer shifts missed 11 measured ones by 0.06 mm/s on average, of a range of 1.9."}, "notes": ["The parameters are for atoms at rest. Velocities are for the γ ray of 89.4 keV. The coupling is eQVzz, for the excited level's tabulated quadrupole moment Q of +231 mb (Stone, IAEA, INDC(NDS)-0833, 2021).", "The isomer shift is against Ru metal, from the density at the nucleus by a straight line that is fitted to the measured shifts of 11 sites. Four of those are complex ions, which we calculated in salts of our own choice. We haven't compared this nucleus's calculated couplings with measured ones."], "values": {"sites": {"Ru": {"isomer_shift_mm_per_s": -0.59, "quadrupole_coupling_mm_per_s": 0.05, "Vzz_1e21_V_per_m2": 0.67, "asymmetry": 0, "Vzz_axis": "along c (towards a neighbouring Ni)"}}}, "structure": {"cell": {"a": 3.002, "c": 8.669}, "sites": [["Ni", "1a", 0, 0, 0], ["Ru", "2g", 0, 0, 0.3245], ["Ga", "1d", 0.5, 0.5, 0.5], ["Ga", "2h", 0.5, 0.5, 0.1618]], "relaxed_in": "r²SCAN", "starting_structure": "a calculated one from the Alexandria database"}, "ground_state": {"method": "r²SCAN", "program": "dft", "energy_above_hull_meV_per_atom": 44, "magnetic_order": "none"}, "notes_on_the_results": {"notes": ["By Löwdin's projections, Ru's d orbitals hold 7.57 electrons, and dxy + dx²−y² − (dxz + dyz)/2 − dz² is −0.04, with z along the axis of Vzz. These counts move charge from anions to cations, so they compare only between sites with like neighbours, and to about 0.03 electron. A positive imbalance makes Vzz more positive, but uneven p orbitals, which aren't counted, often outweigh it.", "The remaining notes are on the crystal's structure and ground state.", "The crystal lies 44 meV per atom above another structure of this formula, one built by analogy with a form of LiRu₂Ga₃, in space group Cmmm."]}, "run_times": {"this_property": ["r²SCAN single point with electric field gradients (6 atoms, 5,054 k-points): 15 s on 16 vCPUs (AMD EPYC).", "r²SCAN single point with electric field gradients (6 atoms, 2,250 k-points): 23 s on 4 vCPUs (AMD EPYC).", "r²SCAN single point (6 atoms, 1,152 k-points): 14 s on 4 vCPUs (AMD EPYC).", "Together these used 6.5 vCPU-minutes."]}}